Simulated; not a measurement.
{"formula": "C14H11ClN2O", "space_group": "P-1", "property": "relaxed structure and formation energy", "method": {"name": "r²SCAN+rVV10", "program": "dft", "known_error": "On molecular and organic crystals with hydrogen in our tests, none with a Hubbard U, it put 14 formation energies 0.1 eV per atom below their measured enthalpies, and made volumes 5% too small, on average. Its competing phases and elements may have used any of our builds. Put on one zero, their energies agreed within 0.13 meV per atom in nine of ten, but about one magnetic run in fifty ended in another state."}, "notes": ["The hull is built from a list of measured and predicted phases of these elements, in the same method. Most of those were relaxed by a learned potential and then loosely by DFT, which in a few left the potential's cell as it was.", "The formation energy leaves out zero-point energy, which matters with so much hydrogen, and in our tests those of compounds rich in N–H bonds lay 0.06 to 0.19 eV per atom below their measured enthalpies.", "The cohesive energy is relative to free atoms, and not to free molecules.", "An organic compound can lie far above the hull and still keep, since its bonds change only over high barriers.", "The groups are judged by their atoms' distances, and leave out bonds to metals.", "A label such as C1 counts that element's sites, in the structure's order.", "The formation energy is relative to graphite, H₂ molecules, O₂ molecules, N₂ molecules and Cl₂ molecules.", "Our list of phases has no other structure of this formula, so none was compared.", "In a crystal of molecules, the gap in r²SCAN+rVV10 was typically 35 to 45% narrower than by G₀W₀ in our tests."], "values": {"formation_energy_eV_per_atom": -0.085, "energy_above_hull_meV_per_atom": 247, "cohesive_energy_eV_per_atom": 5.17, "band_gap_eV": 3.23, "gap_is_direct": false, "least_direct_gap_eV": 3.25, "density_g_per_cm3": 1.51, "volume_Å3_per_atom": 9.81, "magnetic_order": "none", "covalent_groups_of_non_metals_per_formula_unit": {"C14H11ClN2O": 1}, "dimensions_of_bonding": 0, "is_polar": false, "nearest_neighbours_Å": {"H–O": 1.0, "H–N": 1.01, "C–H": 1.08, "C–N": 1.31, "C–C": 1.38, "C–O": 1.42, "C–Cl": 1.74}, "neighbours": {"C1, C2, C3, C4, C8, C9, C11 and C14": "1 H at 1.08 to 1.09 Å and 2 C at 1.38 to 1.40 Å (C–C–C 117 to 121°)", "C5 and C10": "3 C at 1.38 to 1.52 Å", "C6": "1 O at 1.42 Å and 3 C (2 at 1.52 and 1 at 1.54 Å)", "C7": "2 C at 1.39 and 1.40 Å (122° apart) and 1 Cl at 1.74 Å", "C12": "2 C at 1.39 and 1.40 Å and 1 N at 1.41 Å", "C13": "2 N at 1.31 and 1.33 Å (125° apart) and 1 C at 1.54 Å", "H1": "1 O at 1.00 Å, facing 1 N at 1.74 Å (O–H···N 167°)", "H2, H3, H4, H5, H6, H8, H9 and H10": "1 C at 1.08 to 1.09 Å", "H7": "1 N at 1.02 Å, facing 1 O at 2.01 Å (N–H···O 147°)", "H11": "1 N at 1.01 Å", "O": "1 H at 1.00 Å and 1 C at 1.42 Å", "N1": "2 C at 1.31 and 1.41 Å (107° apart)", "N2": "2 H at 1.01 and 1.02 Å (117° apart) and 1 C at 1.33 Å", "Cl": "1 C at 1.74 Å"}, "lowest_mixture_of_other_formulas": [{"formula": "C", "share_of_atoms": 0.466}, {"formula": "NH3·H2O", "space_group": "Pbca", "share_of_atoms": 0.241, "formation_energy_eV_per_atom": -0.675}, {"formula": "NH4Cl", "space_group": "P-43m", "share_of_atoms": 0.207, "formation_energy_eV_per_atom": -0.706, "structure_is_from": "the Materials Project"}, {"formula": "CH4", "space_group": "I-43m", "share_of_atoms": 0.086, "formation_energy_eV_per_atom": -0.258, "structure_is_from": "the Materials Project"}], "energy_above_that_mixture_meV_per_atom": 247}, "structure": {"cell": {"a": 5.708, "b": 8.177, "c": 12.709, "alpha": 74.13, "beta": 88.62, "gamma": 85.6}, "sites": [["C", "2i", 0.0228, 0.4769, 0.3487], ["C", "2i", 0.0313, 0.3606, 0.6387], ["C", "2i", 0.1325, 0.598, 0.703], ["C", "2i", 0.2135, 0.9149, 0.871], ["C", "2i", 0.2415, 0.2713, 0.6798], ["C", "2i", 0.3051, 0.092, 0.6704], ["C", "2i", 0.308, 0.7882, 0.9602], ["C", "2i", 0.3188, 0.2262, 0.1312], ["C", "2i", 0.3447, 0.5094, 0.7428], ["C", "2i", 0.3556, 0.9649, 0.7805], ["C", "2i", 0.398, 0.3466, 0.7318], ["C", "2i", 0.4113, 0.102, 0.2209], ["C", "2i", 0.4507, 0.9213, 0.3823], ["C", "2i", 0.4622, 0.2811, 0.0399], ["H", "2i", -0.0062, 0.0096, 0.6432], ["H", "2i", 0.0358, 0.9704, 0.8738], ["H", "2i", 0.0895, 0.6953, 0.4036], ["H", "2i", 0.0897, 0.7249, 0.7116], ["H", "2i", 0.1885, 0.4089, 0.3793], ["H", "2i", 0.141, 0.2826, 0.1313], ["H", "2i", 0.2742, 0.8672, 0.5267], ["H", "2i", 0.3942, 0.3781, 0.969], ["H", "2i", 0.4678, 0.567, 0.783], ["H", "2i", 0.4379, 0.7226, 0.2357], ["H", "2i", 0.4539, 0.2404, 0.4732], ["O", "2i", 0.1467, 0.0384, 0.6045], ["N", "2i", 0.2959, 0.0289, 0.3202], ["N", "2i", 0.409, 0.828, 0.4834], ["Cl", "2i", 0.1305, 0.712, 0.0739]], "relaxed_in": "r²SCAN+rVV10", "before_relaxation": {"source": "a measured one from the Crystallography Open Database", "space_group": "P-1", "cell": {"a": 5.768, "b": 8.28, "c": 12.906, "alpha": 74.09, "beta": 88.51, "gamma": 85.53}, "sites": [["C", "2i", 0.0194, 0.4807, 0.3491], ["C", "2i", 0.0346, 0.3574, 0.6394], ["C", "2i", 0.1322, 0.5934, 0.7017], ["C", "2i", 0.2146, 0.9159, 0.8706], ["C", "2i", 0.2412, 0.269, 0.6811], ["C", "2i", 0.3057, 0.0911, 0.6724], ["C", "2i", 0.3092, 0.7907, 0.9588], ["C", "2i", 0.3217, 0.225, 0.1324], ["C", "2i", 0.3399, 0.5057, 0.7427], ["C", "2i", 0.3554, 0.9653, 0.7811], ["C", "2i", 0.3937, 0.3438, 0.7328], ["C", "2i", 0.414, 0.1018, 0.2206], ["C", "2i", 0.4519, 0.9225, 0.3798], ["C", "2i", 0.4634, 0.2789, 0.0418], ["H", "2i", 0.022, 0.0141, 0.6414], ["H", "2i", 0.0604, 0.9647, 0.8723], ["H", "2i", 0.0696, 0.6917, 0.3969], ["H", "2i", 0.0946, 0.7038, 0.7087], ["H", "2i", 0.1621, 0.4211, 0.3765], ["H", "2i", 0.1661, 0.2716, 0.1336], ["H", "2i", 0.298, 0.8598, 0.5172], ["H", "2i", 0.4043, 0.3631, 0.9805], ["H", "2i", 0.4453, 0.5563, 0.7774], ["H", "2i", 0.4647, 0.7162, 0.2384], ["H", "2i", 0.473, 0.2299, 0.4832], ["O", "2i", 0.1494, 0.0369, 0.6074], ["N", "2i", 0.2979, 0.0287, 0.3194], ["N", "2i", 0.4112, 0.8293, 0.4801], ["Cl", "2i", 0.1344, 0.7172, 0.0717]]}}, "measured": ["Measured at 100 K: a = 5.768 Å, b = 8.280 Å, c = 12.906 Å, α = 74.09°, β = 88.51° and γ = 85.53° (Urgaonkar et al., Organic letters, 2010; COD 1503154). The relaxed volume is 3.7% smaller. In the measured cell, the relaxed fractional coordinates put every atom but H within 0.06 Å of its measured place, and every H within 0.20 Å. A measured place of H is often rough, above all where it was found with X-rays, which hardly see H and put it too near the atom that it is bonded to."], "notes_on_the_results": {"notes": ["DFT reaches this structure both by itself and after a learned potential has taken the relaxation's first steps. No distortion of lower symmetry was looked for, except any that an order of spins or orbitals brings, so the crystal may be unstable against one.", "The strongest bonds, judged by their lengths, form separate C₁₄H₁₁ON₂Cl groups, and the shortest contact between those is H–N at 1.74 Å. Between atoms other than H it is O–N at 2.72 Å.", "No moments survive from a start with parallel spins.", "The band gap is indirect, from a point near k = (0.42, −0.22, 0.37) to the zone-boundary point k = (0.5, 0.5, 0). At their nearest, the two edges' k-points lie 0.27 Å⁻¹ apart. The least direct gap lies at the zone-boundary point k = (0.5, 0.5, 0). Here k is in the reciprocal axes of the conventional cell."]}, "run_times": {"relaxation_and_ground_state": ["The learned potential PET-MAD, first guess at the structure, which DFT may not use (58 atoms): 33 s on 4 vCPUs (Intel Xeon).", "r²SCAN+rVV10 single point, 2 runs (58 atoms, 24 k-points, spin-polarised): 14 to 17 s each on 16 vCPUs (AMD EPYC).", "r²SCAN+rVV10 relaxation, 3 runs (58 atoms): from 23 s (80 k-points, 2 steps) to 39 s (24 k-points, 14 steps) on 16 vCPUs (AMD EPYC), summing to 88 s.", "r²SCAN+rVV10 single point with band energies, 2 runs (58 atoms, 24 k-points): 15 s (bands at 105 k-points) and 20 s (bands at 61 k-points) on 16 vCPUs (AMD EPYC).", "Together these used 43 vCPU-minutes."]}}